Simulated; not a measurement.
{"formula": "CuSeO3", "space_group": "P2_1/c", "property": "magnetic ground state among collinear orders", "method": {"name": "r²SCAN+rVV10", "program": "dft", "known_error": "On insulators without a U in our tests, it told rightly whether a magnet has a net moment or is an antiferromagnet in 124 of 135, missed measured ordered moments by 0.4 μB on average, and gave an order to 9 of 22 that really have none. Its competing phases and elements may have used any of our builds. Put on one zero, their energies agreed within 0.13 meV per atom in nine of ten, but about one magnetic run in fifty ended in another state."}, "notes": ["The moments are spins alone, and a site's is that within a sphere whose radius is about 0.4 of its atom's shortest bond.", "A label such as O1 counts that element's sites, in the structure's order.", "A crystal with this formula and space group has been made, but this one began from another, predicted structure, and needn't have the same arrangement of atoms.", "r²SCAN binds monovalent Cu in oxides too weakly against divalent Cu and the metal, by about 0.1 eV for each Cu atom in our test against measurement. So it makes Cu₂O unstable against CuO and Cu, though the real one is stable.", "Without a U, the gap in r²SCAN+rVV10 of a compound with moments on an open d shell can be several times too narrow."], "caution": "Some of these results are doubtful; see the notes after them.", "values": {"magnetic_order": "antiferromagnetic", "kind_of_order_is_decided_in_this_method": true, "net_moment_μB_per_formula_unit": 0.0, "site_moments_μB": {"Cu": [0.66, -0.66], "O1": [0.05, -0.05], "O3": [0.05, -0.05]}, "list_of_orders": [{"order": "the ground state's order (spins opposed in all of the Cu–Cu pairs at 2.99 Å, all at 3.24 Å and none at 4.57 Å)", "energy_meV_per_magnetic_atom": -14.5}, {"order": "spins opposed in all of the Cu–Cu pairs at 2.99 Å, none at 3.24 Å and none at 4.57 Å", "energy_meV_per_magnetic_atom": -13.4}, {"order": "spins opposed in all of the Cu–Cu pairs at 2.99 Å, none at 3.24 Å and half at 4.57 Å", "energy_meV_per_magnetic_atom": -12.8}, {"order": "spins opposed in all of the Cu–Cu pairs at 2.99 Å, all at 3.24 Å and half at 4.57 Å", "energy_meV_per_magnetic_atom": -12.0}, {"order": "parallel spins", "energy_meV_per_magnetic_atom": 0}]}, "measured": ["Measured on CuSeO3 (Pnma): saturation moment per atom 0.14 μB (powder, magnetometry).", "Measured on CuSeO3 (Pnma): saturation moment per atom 0.16 μB (powder, SQUID magnetometry in 1 T)."], "structure": {"cell": {"a": 5.333, "b": 8.785, "c": 7.47, "beta": 130.18}, "sites": [["Cu", "4e", 0.1134, 0.0174, 0.3609], ["Se", "4e", 0.3175, 0.7031, 0.611], ["O", "4e", 0.0547, 0.1388, 0.1251], ["O", "4e", 0.1971, 0.6096, 0.1124], ["O", "4e", 0.3648, 0.6321, 0.8443]], "relaxed_in": "r²SCAN+rVV10", "starting_structure": "a calculated one from the Alexandria database"}, "ground_state": {"method": "r²SCAN+rVV10", "program": "dft", "energy_above_hull_meV_per_atom": 18}, "notes_on_the_results": {"notes": ["By their coarse meshes of k-points, the list's energies can be several meV off.", "The crystal's strongest bonds, judged by their lengths, formed layers before its relaxation, and now form a three-dimensional network.", "The crystal lies 18 meV per atom above another structure of this formula, one from the Materials Project in space group Pbca.", "Spins are opposed in all of the Cu–Cu pairs at 3.02 Å and in all at 3.22 Å. The spins form alternating (1 0 −1) layers, 2.7 Å apart.", "This is the lowest state found from 14 collinear starts. The list's distances and energies, per Cu, are from rougher runs with fewer k-points, on the structure relaxed from parallel spins. With the two compared states relaxed and with the full k-points, this state lies 17.6 meV per Cu below parallel spins. The list leaves out further states, from −7.6 up."]}}